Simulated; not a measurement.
{"material": "β-Al₀.₂₅Ga₁.₇₅O₃/β-Al₀.₂₅In₀.₂₅Ga₁.₅O₃ on β-Ga₂O₃(001)", "family": "junctions of β-Ga₂O₃'s alloys", "design": {"substrate": "beta-Ga2O3", "face": "001", "first": "beta-Al0.25Ga1.75O3", "second": "beta-Al0.25In0.25Ga1.5O3"}, "junction": "β-Al₀.₂₅Ga₁.₇₅O₃/β-Al₀.₂₅In₀.₂₅Ga₁.₅O₃ on β-Ga₂O₃(001)", "structure": "β-gallia", "substrate": "β-Ga₂O₃", "face": "(001)", "method": {"program": "dft", "version": "0.2.0 for most permittivities and relaxations of superlattices", "settings": "PAW at 520 eV. Each layer is relaxed in r²SCAN as a strained bulk crystal. Its band edges are those of a dielectric-dependent hybrid, which is PBE0 with its share of exact exchange set once to the inverse of the layer's electronic permittivity in r²SCAN. r²SCAN adds the shifts from a finer k-mesh and from spin–orbit coupling. The potentials at the atoms of an r²SCAN superlattice line up the two layers, whose middles are held while the interfaces relax, and the barriers are the mean of its two interfaces'."}, "check_against_measurements": {"summary": "The barrier for electrons was compared with 10 measured junctions of β-(Al,Ga)₂O₃ on β-Ga₂O₃ (Bhuiyan et al., 2020, 2021 and 2023; Wakabayashi et al., 2018), each a valence offset from photoemission plus measured gaps, with up to 52% Al, which was rounded to eighths. Its mean error was 0.07 eV in a value and 0.12 eV in a change between two junctions, but nine of the ten come from one laboratory and are uncertain by 0.15 to 0.2 eV, and four are on (100), which isn't offered here since its calculated value depends by up to 0.2 eV on where the alloy's cell is cut. The barrier for holes, on which the type of alignment rests, failed its check, and the face's effect, alloys with In or more Al, other substrates and the gaps are unchecked.", "properties": {"barrier for electrons": {"bar": "met", "least_change_taken_as_resolved": "0.2 eV"}}, "failed": {"barrier for holes": "an error in a change of 0.133 eV, against a bar of 0.06 and 0.125 for predicting no change"}}, "warnings": "An alloy is one small ordered cell, the interfaces are undoped, and the atoms don't vibrate. Whether a layer could be grown, or would relax its strain, separate or take another structure, is untested.", "definitions": "The barrier for electrons is the second layer's conduction edge less the first's, and that for holes is the first's valence edge less the second's. Of the four methods, the last is the result, and the only one that the check against measurements speaks of. The substrate only sets the lattice in the plane. Strain is positive under tension, against a lattice that in an alloy is interpolated linearly between calculated ones.", "barriers_from_the_first_layer_into_the_second_eV": {"r²SCAN": {"electrons": -0.169, "holes": 0.02}, "HSE06": {"electrons": -0.185, "holes": 0.015}, "dielectric-dependent hybrid": {"electrons": -0.195, "holes": -0.0}, "that hybrid with spin–orbit coupling": {"electrons": -0.195, "holes": -0.0}}, "calculated_alignment": "between straddling and staggered, as one barrier is under 0.1 eV", "layers": [{"material": "β-Al₀.₂₅Ga₁.₇₅O₃", "is_an_ordered_model_of_an_alloy": true, "strains_along_the_cell_vectors_in_the_plane_percent": [0.46, 0.53], "principal_strains_in_the_plane_percent": [0.46, 0.53], "strain_along_the_growth_percent": -0.31, "mean_bonds_A": {"Al–O": 1.949, "Ga–O": 1.999, "Ga–O in tetrahedra": 1.846}, "electronic_permittivity_r2scan": 3.67, "share_of_exact_exchange": 0.272, "orbitals_of_the_edges_r2scan": {"valence": {"O 2p": 0.985, "Ga 4p": 0.006, "Ga 3d": 0.006}, "conduction": {"O 2s": 0.313, "O 2p": 0.026, "Al 3s": 0.04, "Ga 4s": 0.609, "Ga 4p": 0.011}}, "gap_eV": {"r²SCAN": 3.146, "HSE06": 4.284, "dielectric-dependent hybrid": 5.231, "that hybrid with spin–orbit coupling": 5.231}, "structure_before_relaxing_A": {"symbols": ["O", "O", "O", "O", "O", "O", "O", "O", "O", "O", "O", "O", "Al", "Ga", "Ga", "Ga", "Ga", "Ga", "Ga", "Ga"], "cell": [[12.254, 0.0, 0.0], [0.0, 3.039, 0.0], [-1.379751, 0.0, 5.600458]], "positions": [[1.870137, 0.0, 0.61605], [7.997137, 1.5195, 0.61605], [5.723388, 0.0, 1.439318], [11.850388, 1.5195, 1.439318], [9.531107, 0.0, 2.4474], [3.404107, 1.5195, 2.4474], [1.343142, 0.0, 3.153058], [7.470142, 1.5195, 3.153058], [5.150861, 0.0, 4.16114], [-0.976139, 1.5195, 4.16114], [9.004112, 0.0, 4.984407], [2.877112, 1.5195, 4.984407], [7.654398, 0.0, 1.758544], [1.527398, 1.5195, 1.758544], [3.219851, 0.0, 3.841914], [9.346851, 1.5195, 3.841914], [10.868291, 0.0, 1.148094], [4.741291, 1.5195, 1.148094], [0.005958, 0.0, 4.452364], [6.132958, 1.5195, 4.452364]]}, "structure_after_relaxing_A": {"symbols": ["O", "O", "O", "O", "O", "O", "O", "O", "O", "O", "O", "O", "Al", "Ga", "Ga", "Ga", "Ga", "Ga", "Ga", "Ga"], "cell": [[12.254, 0.0, 0.0], [0.0, 3.039, 0.0], [-1.396486, 0.0, 5.599711]], "positions": [[1.843575, 0.0, 0.601526], [7.944416, 1.5195, 0.662049], [5.793474, 0.0, 1.457774], [11.838712, 1.5195, 1.433347], [9.459689, 0.0, 2.403429], [3.411451, 1.5195, 2.442727], [1.345476, 0.0, 3.159349], [7.452186, 1.5195, 3.119068], [5.154377, -0.0, 4.171498], [-1.017407, 1.5195, 4.142018], [8.970772, 0.0, 4.974599], [2.899218, 1.5195, 5.010889], [7.633197, -0.0, 1.765073], [1.512568, 1.5195, 1.756513], [3.24458, 0.0, 3.853358], [9.325012, 1.5195, 3.817096], [10.842099, -0.0, 1.146138], [4.790543, 1.5195, 1.178612], [-0.018542, 0.0, 4.432052], [6.149741, 1.5195, 4.47]]}}, {"material": "β-Al₀.₂₅In₀.₂₅Ga₁.₅O₃", "is_an_ordered_model_of_an_alloy": true, "strains_along_the_cell_vectors_in_the_plane_percent": [-1.02, -1.01], "principal_strains_in_the_plane_percent": [-1.02, -1.01], "strain_along_the_growth_percent": 0.82, "mean_bonds_A": {"In–O": 2.133, "Al–O": 1.945, "Ga–O": 2.001, "Ga–O in tetrahedra": 1.843}, "electronic_permittivity_r2scan": 3.7, "share_of_exact_exchange": 0.27, "orbitals_of_the_edges_r2scan": {"valence": {"O 2p": 0.981, "Ga 4p": 0.007, "Ga 3d": 0.005}, "conduction": {"O 2s": 0.305, "O 2p": 0.037, "In 5s": 0.124, "Al 3s": 0.037, "Ga 4s": 0.48, "Ga 4p": 0.015}}, "gap_eV": {"r²SCAN": 2.997, "HSE06": 4.113, "dielectric-dependent hybrid": 5.035, "that hybrid with spin–orbit coupling": 5.036}, "structure_before_relaxing_A": {"symbols": ["O", "O", "O", "O", "O", "O", "O", "O", "O", "O", "O", "O", "In", "Al", "Ga", "Ga", "Ga", "Ga", "Ga", "Ga"], "cell": [[12.254, 0.0, 0.0], [0.0, 3.039, 0.0], [-1.356653, 0.0, 5.714983]], "positions": [[1.872678, 0.0, 0.628648], [7.999678, 1.5195, 0.628648], [5.729324, 0.0, 1.468751], [11.856324, 1.5195, 1.468751], [9.541201, 0.0, 2.497448], [3.414201, 1.5195, 2.497448], [1.356146, 0.0, 3.217535], [7.483146, 1.5195, 3.217535], [5.168023, 0.0, 4.246232], [-0.958977, 1.5195, 4.246232], [9.024669, 0.0, 5.086335], [2.897669, 1.5195, 5.086335], [7.661651, 0.0, 1.794505], [1.534651, 1.5195, 1.794505], [3.235696, 0.0, 3.920478], [9.362696, 1.5195, 3.920478], [10.873026, 0.0, 1.171571], [4.746026, 1.5195, 1.171571], [0.024321, 0.0, 4.543411], [6.151321, 1.5195, 4.543411]]}, "structure_after_relaxing_A": {"symbols": ["O", "O", "O", "O", "O", "O", "O", "O", "O", "O", "O", "O", "In", "Al", "Ga", "Ga", "Ga", "Ga", "Ga", "Ga"], "cell": [[12.254, 0.0, 0.0], [0.0, 3.039, 0.0], [-1.344973, 0.0, 5.726846]], "positions": [[1.863826, -0.0, 0.700384], [8.060545, 1.5195, 0.471579], [5.551472, -0.0, 1.361045], [11.958972, 1.5195, 1.504156], [9.684866, 0.0, 2.599188], [3.313929, 1.5195, 2.453299], [1.331437, -0.0, 3.173533], [7.534432, 1.5195, 3.350351], [5.105568, -0.0, 4.176462], [-0.862609, 1.5195, 4.330888], [9.162024, 0.0, 5.180078], [2.814063, 1.5195, 5.012792], [7.634461, -0.0, 1.816306], [1.510571, 1.5195, 1.824376], [3.195751, -0.0, 3.849309], [9.488, 1.5195, 4.024526], [10.966371, 0.0, 1.237881], [4.564347, 1.5195, 1.074418], [0.121343, 0.0, 4.620053], [6.090899, 1.5195, 4.50784]]}}], "superlattice": {"thicknesses_A": {"β-Al₀.₂₅Ga₁.₇₅O₃": 14.0, "β-Al₀.₂₅In₀.₂₅Ga₁.₅O₃": 14.3}, "atoms_held": [1, 4, 7, 10, 13, 16, 19, 21, 23, 25, 26, 28, 31, 34, 37, 39, 41, 44, 46, 48, 51, 53, 54, 56, 58, 60, 63, 66, 69, 72, 75, 78, 80, 82, 85, 88, 91, 93, 95, 98], "structure_before_relaxing_A": {"symbols": ["O", "O", "O", "O", "O", "O", "O", "O", "O", "O", "O", "O", "O", "O", "O", "O", "O", "O", "O", "O", "O", "O", "O", "O", "O", "O", "O", "O", "O", "O", "Al", "Al", "Al", "Ga", "Ga", "Ga", "Ga", "Ga", "Ga", "Ga", "Ga", "Ga", "Ga", "Ga", "Ga", "Ga", "Ga", "Ga", "Ga", "Ga", "O", "O", "O", "O", "O", "O", "O", "O", "O", "O", "O", "O", "O", "O", "O", "O", "O", "O", "O", "O", "O", "O", "O", "O", "O", "O", "O", "O", "O", "O", "In", "In", "Al", "Al", "Ga", "Ga", "Ga", "Ga", "Ga", "Ga", "Ga", "Ga", "Ga", "Ga", "Ga", "Ga", "Ga", "Ga", "Ga", "Ga"], "cell": [[12.254, 0.0, 0.0], [0.0, 3.039, 0.0], [5.400352, 0.0, 28.316392]], "positions": [[1.843575, 0.0, 0.601526], [12.701089, 0.0, 6.201237], [11.304603, 0.0, 11.800948], [7.944416, 1.5195, 0.662049], [6.54793, 1.5195, 6.26176], [5.151444, 1.5195, 11.861471], [5.793474, 0.0, 1.457774], [4.396988, 0.0, 7.057485], [3.000502, 0.0, 12.657196], [11.838712, 1.5195, 1.433347], [10.442226, 1.5195, 7.033058], [9.04574, 1.5195, 12.632769], [9.459689, 0.0, 2.403429], [8.063203, 0.0, 8.00314], [6.666717, 0.0, 13.602851], [3.411451, 1.5195, 2.442727], [2.014965, 1.5195, 8.042438], [12.872479, 1.5195, 13.642149], [1.345476, 0.0, 3.159349], [12.20299, 0.0, 8.75906], [7.452186, 1.5195, 3.119068], [6.0557, 1.5195, 8.718779], [5.154377, 0.0, 4.171498], [3.757891, 0.0, 9.771209], [11.236593, 1.5195, 4.142018], [9.840107, 1.5195, 9.741729], [8.970772, 0.0, 4.974599], [7.574286, 0.0, 10.57431], [2.899218, 1.5195, 5.010889], [13.756732, 1.5195, 10.6106], [7.633197, 0.0, 1.765073], [6.236711, 0.0, 7.364784], [4.840225, 0.0, 12.964495], [1.512568, 1.5195, 1.756513], [12.370082, 1.5195, 7.356224], [10.973596, 1.5195, 12.955935], [3.24458, 0.0, 3.853358], [1.848094, 0.0, 9.453069], [9.325012, 1.5195, 3.817096], [7.928526, 1.5195, 9.416807], [10.842099, 0.0, 1.146138], [9.445613, 0.0, 6.745849], [8.049127, 0.0, 12.34556], [4.790543, 1.5195, 1.178612], [3.394057, 1.5195, 6.778323], [14.251571, 1.5195, 12.378034], [12.235458, 0.0, 4.432052], [10.838972, 0.0, 10.031763], [6.149741, 1.5195, 4.47], [4.753255, 1.5195, 10.069711], [9.954125, 0.0, 17.563084], [8.609152, 0.0, 23.28993], [3.896844, 1.5195, 17.334279], [14.805871, 1.5195, 23.061125], [13.641771, 0.0, 18.223745], [12.296798, 0.0, 23.950591], [7.795271, 1.5195, 18.366856], [6.450298, 1.5195, 24.093702], [5.521165, 0.0, 19.461888], [16.430192, 0.0, 25.188734], [11.404228, 1.5195, 19.315999], [10.059255, 1.5195, 25.042845], [10.766709, 0.0, 14.309387], [9.421736, 0.0, 20.036233], [8.076763, 0.0, 25.763079], [4.715704, 1.5195, 14.486205], [15.624731, 1.5195, 20.213051], [14.279758, 1.5195, 25.939897], [14.54084, 0.0, 15.312316], [13.195867, 0.0, 21.039162], [11.850894, 0.0, 26.766008], [8.572663, 1.5195, 15.466742], [7.22769, 1.5195, 21.193588], [5.882717, 1.5195, 26.920434], [6.343296, 0.0, 16.315932], [4.998323, 0.0, 22.042778], [15.90735, 0.0, 27.769624], [12.249335, 1.5195, 16.148646], [10.904362, 1.5195, 21.875492], [9.559389, 1.5195, 27.602338], [15.72476, 0.0, 18.679006], [14.379787, 0.0, 24.405852], [9.60087, 1.5195, 18.687076], [8.255897, 1.5195, 24.413922], [12.631023, 0.0, 14.985163], [11.28605, 0.0, 20.712009], [9.941077, 0.0, 26.438855], [6.669272, 1.5195, 15.16038], [5.324299, 1.5195, 20.887226], [16.233326, 1.5195, 26.614072], [6.80267, 0.0, 18.100581], [5.457697, 0.0, 23.827427], [12.654646, 1.5195, 17.937118], [11.309673, 1.5195, 23.663964], [9.556615, 0.0, 15.755907], [8.211642, 0.0, 21.482753], [6.866669, 0.0, 27.209599], [3.272171, 1.5195, 15.643694], [14.181198, 1.5195, 21.37054], [12.836225, 1.5195, 27.097386]]}, "structure_after_relaxing_A": {"symbols": ["O", "O", "O", "O", "O", "O", "O", "O", "O", "O", "O", "O", "O", "O", "O", "O", "O", "O", "O", "O", "O", "O", "O", "O", "O", "O", "O", "O", "O", "O", "Al", "Al", "Al", "Ga", "Ga", "Ga", "Ga", "Ga", "Ga", "Ga", "Ga", "Ga", "Ga", "Ga", "Ga", "Ga", "Ga", "Ga", "Ga", "Ga", "O", "O", "O", "O", "O", "O", "O", "O", "O", "O", "O", "O", "O", "O", "O", "O", "O", "O", "O", "O", "O", "O", "O", "O", "O", "O", "O", "O", "O", "O", "In", "In", "Al", "Al", "Ga", "Ga", "Ga", "Ga", "Ga", "Ga", "Ga", "Ga", "Ga", "Ga", "Ga", "Ga", "Ga", "Ga", "Ga", "Ga"], "cell": [[12.254, 0.0, 0.0], [0.0, 3.039, 0.0], [5.400352, 0.0, 28.316392]], "positions": [[1.881999, 0.0, 0.599907], [12.701089, 0.0, 6.201237], [11.293017, -0.0, 11.808556], [7.904456, 1.5195, 0.657351], [6.54793, 1.5195, 6.26176], [5.18005, 1.5195, 11.877545], [5.770256, -0.0, 1.413288], [4.396988, 0.0, 7.057485], [3.027746, 0.0, 12.681315], [11.855454, 1.5195, 1.455302], [10.442226, 1.5195, 7.033058], [9.033353, 1.5195, 12.638967], [9.45026, -0.0, 2.394526], [8.063203, 0.0, 8.00314], [6.695342, 0.0, 13.665856], [3.418086, 1.5195, 2.435986], [2.014965, 1.5195, 8.042438], [12.876365, 1.5195, 13.628293], [1.350829, 0.0, 3.160998], [12.20299, 0.0, 8.75906], [7.443281, 1.5195, 3.111129], [6.0557, 1.5195, 8.718779], [5.158565, 0.0, 4.161545], [3.757891, 0.0, 9.771209], [11.233132, 1.5195, 4.141616], [9.840107, 1.5195, 9.741729], [8.970772, 0.0, 4.974599], [7.575243, 0.0, 10.581849], [2.899218, 1.5195, 5.010889], [13.769619, 1.5195, 10.615987], [7.611137, -0.0, 1.766866], [6.236711, 0.0, 7.364784], [4.883433, 0.0, 12.998342], [1.526333, 1.5195, 1.752622], [12.370082, 1.5195, 7.356224], [10.948446, 1.5195, 12.967123], [3.246816, 0.0, 3.852096], [1.848094, 0.0, 9.453069], [9.322864, 1.5195, 3.815357], [7.928526, 1.5195, 9.416807], [10.861038, 0.0, 1.164575], [9.445613, 0.0, 6.745849], [8.041004, -0.0, 12.365107], [4.760414, 1.5195, 1.132262], [3.394057, 1.5195, 6.778323], [14.271908, 1.5195, 12.381267], [12.235458, 0.0, 4.432052], [10.836807, -0.0, 10.039296], [6.149741, 1.5195, 4.47], [4.758985, 1.5195, 10.084349], [9.931513, -0.0, 17.552822], [8.609152, 0.0, 23.28993], [3.936927, 1.5195, 17.332116], [14.805871, 1.5195, 23.061125], [13.641771, 0.0, 18.223745], [12.289347, -0.0, 23.94205], [7.795271, 1.5195, 18.366856], [6.458336, 1.5195, 24.113351], [5.521165, 0.0, 19.461888], [16.411459, -0.0, 25.162494], [11.404228, 1.5195, 19.315999], [10.075399, 1.5195, 25.063032], [10.791627, 0.0, 14.361359], [9.421736, 0.0, 20.036233], [8.108957, 0.0, 25.779987], [4.702922, 1.5195, 14.346837], [15.624731, 1.5195, 20.213051], [14.259553, 1.5195, 25.954548], [14.579292, 0.0, 15.38203], [13.195867, 0.0, 21.039162], [11.912198, 0.0, 26.792244], [8.521865, 1.5195, 15.419634], [7.22769, 1.5195, 21.193588], [5.836193, 1.5195, 26.889471], [6.315664, -0.0, 16.289795], [4.998323, 0.0, 22.042778], [15.822763, -0.0, 27.708225], [12.258927, 1.5195, 16.162309], [10.904362, 1.5195, 21.875492], [9.680735, 1.5195, 27.664286], [15.72476, 0.0, 18.679006], [14.350544, -0.0, 24.406633], [9.60087, 1.5195, 18.687076], [8.277229, 1.5195, 24.418363], [12.678684, 0.0, 15.020181], [11.28605, 0.0, 20.712009], [9.99211, 0.0, 26.481753], [6.596225, 1.5195, 15.114049], [5.324299, 1.5195, 20.887226], [16.193752, 1.5195, 26.563975], [6.792962, -0.0, 18.082605], [5.457697, 0.0, 23.827427], [12.662571, 1.5195, 17.941333], [11.309673, 1.5195, 23.663964], [9.512123, -0.0, 15.750875], [8.211642, 0.0, 21.482753], [6.828718, -0.0, 27.137054], [3.340845, 1.5195, 15.616757], [14.181198, 1.5195, 21.37054], [12.872632, 1.5195, 27.201298]]}}, "run_times": ["r²SCAN relaxation of a strained layer in the DFT code, 2 runs (20 atoms): 27 to 63 s each on 16 vCPUs (AMD EPYC, Intel Xeon).", "r²SCAN bands and permittivity of a strained layer in the DFT code, 2 runs (20 atoms): 83 to 110 s each on 16 vCPUs (AMD EPYC).", "r²SCAN, HSE06, dielectric-dependent hybrid and spin–orbit levels of a strained layer in the DFT code, 2 runs (20 atoms): 134 to 191 s each on 16 vCPUs (AMD EPYC, Intel Xeon).", "r²SCAN relaxation of the superlattice (100 atoms): 97 s on 16 vCPUs (AMD EPYC)."]}